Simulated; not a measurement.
{"formula": "SrCoNi2", "space_group": "R-3m", "property": "plasma frequency and Fermi velocity", "method": {"name": "r²SCAN", "program": "The DFT code and BoltzTraP2 26.3.1", "known_error": "In our tests on 28 metals, its plasma frequencies missed the measured ones by 13% in the median and were mostly too high, most of all in the magnets Fe and FeSn, at 1.7 and 2.6 times the measured."}, "notes": ["BoltzTraP2 interpolated the bands from 8556 irreducible k-points. The sums over the Fermi surface are at 300 K, without spin–orbit coupling. The plasma frequency is Drude's, unscreened. All electrons are taken to have one mean free path λ, which isn't calculated. Correlations that make electrons heavier are left out.", "These are the figures of the magnetic order that is given, and can change much with that order.", "The remaining notes are on the crystal's structure and ground state.", "r²SCAN puts the magnetic metals Cr, Fe and Co too low in energy beside many of their compounds, so one that has been made can seem unstable, most of all where that element is among its competing phases.", "r²SCAN can give a metal moments that are too large, or that the real one lacks, and can choose the wrong order."], "caution": "The crystal's structure or ground state is in some doubt; see the notes after the results.", "structure": {"cell": {"a": 4.05, "c": 15.686}, "sites": [["Sr", "3a", 0, 0, 0], ["Co", "3b", 0, 0, 0.5], ["Ni", "6c", 0, 0, 0.1862]], "relaxed_in": "r²SCAN", "starting_structure": "a calculated one from the Alexandria database"}, "values": {"plasma_frequency_eV": 3.89, "rms_fermi_velocity_1e5_m_per_s": 3.12, "resistivity_times_mean_free_path_1e-16_ohm_m2": 12.2, "lowest_plasma_frequency_eV": 2.48, "highest_plasma_frequency_eV": 4.43, "resistivity_times_mean_free_path_along_best_axis_1e-16_ohm_m2": 9.19, "resistivity_times_mean_free_path_along_worst_axis_1e-16_ohm_m2": 35.2}, "ground_state": {"method": "r²SCAN", "program": "dft", "energy_above_hull_meV_per_atom": 50, "magnetic_order": "antiferromagnetic", "kind_of_order_is_decided_in_this_method": false}, "notes_on_the_results": {"notes": ["The plasma frequency is 4.43 eV in the ab plane and 2.48 along c, with a root mean square of 3.89. On their own k-mesh, these sums have 1.10 states per eV and atom at the Fermi level.", "The resistivity times λ is 9.19 × 10⁻¹⁶ Ω m² in the ab plane and 35.2 along c, with a harmonic mean of 12.2.", "The remaining notes are on the crystal's structure and ground state.", "The magnetic order is undecided, since the lowest states are too close to rank with confidence."]}, "run_times": {"this_property": ["r²SCAN single point with band energies, 29 runs (8 atoms, 2,000 k-points, spin-polarised): from 15 s (bands at 72 k-points) to 1.7 min (bands at 600 k-points) on 16 vCPUs, summing to 17 min.", "BoltzTraP2, band interpolation and Boltzmann transport, 5 runs (8 atoms, 12 bands): from 9 s (72 irreducible k-points) to 79 s (3,000 irreducible k-points) on 4 vCPUs (AMD EPYC), summing to 2.2 min.", "BoltzTraP2, band interpolation and Boltzmann transport (8 atoms, 12 bands, 8,556 irreducible k-points): 4.5 min on 32 vCPUs (AMD EPYC).", "Together these used 7.2 vCPU-hours."]}}